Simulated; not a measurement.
{"formula": "TlCdClF2", "space_group": "P4mm", "property": "relaxed structure and formation energy", "method": {"name": "r²SCAN+rVV10", "program": "our DFT code", "known_error": "On compounds with a large volume per atom in our tests, it missed measured formation enthalpies by 0.06 eV per atom and volumes by 1.7% on average. Its competing phases and elements may have used any of our builds. Put on one zero, their energies agreed within 0.13 meV per atom in nine of ten, but about one magnetic run in fifty ended in another state."}, "notes": ["The values with spin–orbit coupling rest on a further run, with no atom moved. All the others leave it out. In our tests on six compounds, our DFT code and VASP differed by 0.01 eV per atom on average in the coupling's effect on the formation energy.", "The hull is built from a list of measured and predicted phases of these elements, in the same method. Most of those were relaxed by a learned potential and then loosely by DFT, which in a few left the potential's cell as it was.", "Without spin–orbit coupling, which lowers free atoms of Tl, Pb, Bi and Po, the cohesive energy is too high.", "The formation energy is relative to hcp Tl, hcp Cd, Cl₂ molecules and F₂ molecules.", "Our list of phases has no other structure of this formula, so none was compared.", "Without spin–orbit coupling, the gap in r²SCAN+rVV10 of a halide of Tl or Pb is typically about 10% too narrow."], "values": {"formation_energy_eV_per_atom": -1.942, "energy_above_hull_meV_per_atom": 62, "cohesive_energy_eV_per_atom": 3.3, "band_gap_eV": 2.96, "gap_is_direct": false, "least_direct_gap_eV": 3.92, "density_g_per_cm3": 6.27, "volume_Å3_per_atom": 20.68, "magnetic_order": "none", "formation_energy_with_spin_orbit_eV_per_atom": -1.902, "band_gap_with_spin_orbit_eV": 2.94, "least_direct_gap_with_spin_orbit_eV": 3.78, "dimensions_of_bonding": 3, "is_polar": true, "nearest_neighbours_Å": {"Cd–F": 2.22, "Cd–Cl": 2.53, "Tl–F": 2.82}, "neighbours": {"Tl": "4 F at 2.82 Å and 4 Cl at 3.21 Å", "Cd": "4 F at 2.22 Å and 2 Cl at 2.53 and 2.77 Å [CdF₄Cl₂ octahedron, angles 83 to 97°]", "Cl": "2 Cd at 2.53 and 2.77 Å (180° apart) and 4 Tl at 3.21 Å", "F": "2 Cd at 2.22 Å (165° apart) and 2 Tl at 2.82 Å"}, "shortest_distances_of_other_pairs_Å": {"Tl–Cd": 3.73}, "lowest_mixture_of_other_formulas": [{"formula": "CdF2", "space_group": "Fm-3m", "share_of_atoms": 0.6, "formation_energy_eV_per_atom": -2.529, "structure_is_from": "the Materials Project"}, {"formula": "TlCl", "space_group": "Pm-3m", "share_of_atoms": 0.4, "formation_energy_eV_per_atom": -1.214, "structure_is_from": "the Materials Project"}], "energy_above_that_mixture_meV_per_atom": 62}, "structure": {"cell": {"a": 4.414, "c": 5.308}, "sites": [["Tl", "1a", 0, 0, 0], ["Cd", "1b", 0.5, 0.5, 0.3839], ["Cl", "1b", 0.5, 0.5, 0.8614], ["F", "2c", 0.5, 0, 0.3306]], "relaxed_in": "r²SCAN+rVV10", "before_relaxation": {"source": "a calculated one, made by putting other elements into a structure from the Materials Project or the Crystallography Open Database and relaxing it with the learned potential PET-OMat", "space_group": "Cm", "cell": {"a": 6.055, "b": 6.031, "c": 6.54, "beta": 90.98}, "sites": [["Tl", "2a", 0, 0, 0], ["Cd", "2a", 0.4923, 0, 0.6046], ["Cl", "2a", 0.5049, 0, 0.2284], ["F", "4b", 0.2444, 0.249, 0.7229]]}}, "notes_on_the_results": {"notes": ["DFT reaches this structure both by itself and after a learned potential has taken the relaxation's first steps. No distortion of lower symmetry was looked for, except any that an order of spins or orbitals brings, so the crystal may be unstable against one.", "The crystal's relaxation began in space group Cm with 5 atoms in the primitive cell, and ended within 0.03 Å of the higher symmetry of space group P4mm.", "Through its 4 Cl and 4 F, Tl shares faces with 4 Tl and 4 Cd, and corners with 4 Tl and 4 Cd. Through its 2 Cl and 4 F, Cd shares faces with 4 Tl, and corners with 4 Tl and 6 Cd (Cd–F/Cl–Cd 165 to 180°).", "The crystal's strongest bonds, judged by their lengths, formed layers before its relaxation, and now form a three-dimensional network. A bond that joins them, Cd–Cl, has shortened from 4.08 to 2.77 Å.", "No moments survive from a start with parallel spins.", "The band gap is indirect, from X to Γ. The least direct gap lies at X."]}, "run_times": {"relaxation_and_ground_state": ["Our DFT code, r²SCAN+rVV10 single point, 3 runs (5 atoms): from 3 s (64 k-points) to 18 s (72 k-points, spin-polarised) on 4 vCPUs (Intel Xeon), summing to 30 s.", "Our DFT code, r²SCAN+rVV10 relaxation, 4 runs (5 atoms): from 6 s (64 k-points, 4 steps) to 22 s (75 k-points, 9 steps) on 4 vCPUs, summing to 54 s.", "Our DFT code, r²SCAN+rVV10 single point with band energies, 2 runs (5 atoms, 96 k-points): 6 s (bands at 28 k-points) and 13 s (bands at 161 k-points) on 4 vCPUs.", "Our DFT code, r²SCAN+rVV10+SOC single point with band energies (5 atoms, 64 k-points, bands at 11 k-points): 15 s on 4 vCPUs (Intel Xeon Platinum 8259CL).", "Together these used 7.9 vCPU-minutes."]}}